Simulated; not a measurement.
{"formula": "Sb2TeSe2", "space_group": "R3m", "property": "core-level shift in X-ray photoemission", "of": {"line": "Se 3d", "reference": "2H-NbSe₂, in space group 194"}, "method": {"name": "r²SCAN without spin–orbit coupling, with a core electron taken out of one atom in a supercell of 80 atoms, and the valence electrons relaxed (ΔSCF). Our own script subtracts the reference crystal's result", "program": "VASP 6.6.1, with our DFT code and pydefect 0.10.1 for a charged supercell's images", "known_error": "In our tests on 31 lines of mostly covalent crystals with a gap and no oxygen or halogen, it missed the measured shifts by 0.3 eV on average, usually too high, and by about 0.9 in diamond, AlN and ZnS, while in ionic oxides most shifts were about 1 eV too high."}, "notes": ["The hole leaves the supercell charged. The screening part includes a correction of +0.06 eV for its periodic images, with the electrons' permittivity of 16.6 to 30.3 that our DFT code gives in r²SCAN.", "Counted from the valence band's top, as the known error's measurements of such crystals are too, a shift tells as much of that top as of the atom's charge. Counted from the Fermi level, as most spectra are, the line would lie higher by up to that top's real distance from the conduction band. The top is r²SCAN's, whose error differs between kinds of state, so a small shift between two crystals with unlike tops may be the functional's.", "If the valence band's top is mainly of the p states of Te, spin–orbit coupling would raise it, and the shift with it, by tenths of an eV.", "The sites of Se are numbered as the structure lists them, and a value without a site is the mean over its atoms.", "A positive shift is a higher binding energy than the reference's. The initial-state part is from the level's depth in the ground state, and the screening part is positive where the hole is screened less well than in the reference. Satellites, vibrations and surfaces are left out.", "The level's depth is from the crystal's own cell, and the screening part from two runs of the supercell with the same settings, with the hole and without. There the hole's atom is a species of its own, and the others may have softer PAW files.", "The reference was calculated at its measured structure.", "The remaining notes are on the crystal's structure and ground state.", "The ground state's two gaps alone don't show whether spin–orbit coupling has inverted the bands.", "Without spin–orbit coupling, a narrow gap in r²SCAN+rVV10 of a compound of Sb, Te, Hg or Tl can be too wide as well as too narrow.", "With spin–orbit coupling a gap in r²SCAN+rVV10 is usually too narrow, unless the bands are inverted, so it needn't be nearer the real one than the gap without."], "caution": "The crystal's structure or ground state is in some doubt; see the notes after the results.", "values": {"binding_energy_from_the_valence_band_top_eV": 53.52, "binding_energy_shift_eV": 0.42, "initial_state_part_eV": 0.53, "screening_part_eV": -0.1, "binding_energy_from_the_valence_band_top_by_site_eV": {"Se1": 53.52, "Se2": 53.53}, "binding_energy_shift_by_site_eV": {"Se1": 0.42, "Se2": 0.43}, "initial_state_part_by_site_eV": {"Se1": 0.48, "Se2": 0.57}, "screening_part_by_site_eV": {"Se1": -0.07, "Se2": -0.14}, "counted_from": "the valence band's top", "reference_counted_from": "the Fermi level"}, "structure": {"cell": {"a": 4.116, "c": 29.679}, "sites": [["Sb", "3a", 0, 0, 0], ["Sb", "3a", 0, 0, 0.2097], ["Te", "3a", 0, 0, 0.3928], ["Se", "3a", 0, 0, 0.6041], ["Se", "3a", 0, 0, 0.8258]], "relaxed_in": "r²SCAN+rVV10", "starting_structure": "a calculated one from the Materials Project"}, "ground_state": {"method": "r²SCAN+rVV10", "program": "our DFT code", "energy_above_hull_meV_per_atom": 9, "magnetic_order": "none"}, "notes_on_the_results": {"notes": ["The remaining notes are on the crystal's structure and ground state.", "Learned potentials relaxed some other structures of this formula and put them higher, and DFT didn't calculate them, so one may still be lower."]}, "run_times": {"this_property": ["Our DFT code, r²SCAN DFPT permittivity and Born charges with their ground state (5 atoms, 338 k-points, 3,267-point k-mesh for the density and further k-points of its own for the field's response): 82 s on 16 vCPUs (AMD EPYC).", "pydefect, image-charge correction: 1 s on 4 vCPUs (Intel Xeon).", "Its runs, timed or not, include those on its reference."]}}